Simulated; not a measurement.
{"formula": "Ca2TlN", "space_group": "Cmcm", "property": "plasma frequency and Fermi velocity", "method": {"name": "r²SCAN", "program": "The DFT code and BoltzTraP2 26.3.1", "known_error": "In our tests on 28 metals, its plasma frequencies missed the measured ones by 13% in the median and were mostly too high, most of all in the magnets Fe and FeSn, at 1.7 and 2.6 times the measured."}, "notes": ["BoltzTraP2 interpolated the bands from 3864 irreducible k-points. The sums over the Fermi surface are at 300 K, without spin–orbit coupling. The plasma frequency is Drude's, unscreened. All electrons are taken to have one mean free path λ, which isn't calculated. Correlations that make electrons heavier are left out."], "structure": {"cell": {"a": 3.502, "b": 20.268, "c": 4.997}, "sites": [["Ca", "4c", 0, 0.1217, 0.25], ["Ca", "4c", 0, 0.2808, 0.25], ["Tl", "4c", 0, 0.4573, 0.25], ["N", "4c", 0, 0.6995, 0.25]], "relaxed_in": "r²SCAN", "starting_structure": "a calculated one, made by putting other elements into a structure from the Materials Project or the Crystallography Open Database and relaxing it with the learned potential PET-OMat"}, "values": {"plasma_frequency_eV": 3.05, "rms_fermi_velocity_1e5_m_per_s": 5.07, "resistivity_times_mean_free_path_1e-16_ohm_m2": 29.3, "lowest_plasma_frequency_eV": 0.52, "highest_plasma_frequency_eV": 4.25, "resistivity_times_mean_free_path_along_best_axis_1e-16_ohm_m2": 15.5, "resistivity_times_mean_free_path_along_worst_axis_1e-16_ohm_m2": 602}, "ground_state": {"method": "r²SCAN", "program": "dft", "energy_above_hull_meV_per_atom": 0, "magnetic_order": "none"}, "notes_on_the_results": {"notes": ["The plasma frequency is 4.25 eV along a, 3.08 along c and 0.52 along b, with a root mean square of 3.05. On their own k-mesh, these sums have 0.31 states per eV and atom at the Fermi level.", "The resistivity times λ is 15.5 × 10⁻¹⁶ Ω m² along a, 27.4 along c and 602 along b, with a harmonic mean of 29.3."]}, "run_times": {"this_property": ["r²SCAN single point with band energies (8 atoms, 336 k-points, bands at 96 k-points): 29 s on 4 vCPUs (Intel Xeon).", "r²SCAN single point with band energies, 9 runs (8 atoms, 336 k-points): from 6 s (bands at 320 k-points) to 34 s (bands at 1,410 k-points) on 16 vCPUs, summing to 2.5 min.", "BoltzTraP2, band interpolation and Boltzmann transport, 4 runs (8 atoms, 4 bands): from 3 s (96 irreducible k-points) to 10 s (1,410 irreducible k-points) on 4 vCPUs (Intel Xeon), summing to 21 s.", "BoltzTraP2, band interpolation and Boltzmann transport (8 atoms, 4 bands, 3,864 irreducible k-points): 62 s on 32 vCPUs (AMD EPYC).", "Together these used 76 vCPU-minutes."]}}